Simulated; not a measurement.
{"material": "Pmc2₁ ScAlN₂(110) on Im-3m Mo(110)", "what": "A dielectric film's permittivity, and the inverse capacitance of its ideal interface, calculated in r²SCAN+rVV10", "check_against_measurements": "The interface capacitance from this method failed its check against measurements, so it is only an ideal, abrupt interface's and shouldn't be taken for a real device's. On six measured capacitors it did worse than guessing, being about 60 m²/F too low for two of amorphous Al₂O₃, for which sapphire stood in, and from 7 too low to 9 too high for the others. The permittivities were far better than guessing, but also missed the bars that were set beforehand: the static one through a few crystals with soft modes, and the electronic one narrowly.", "cell": {"method": "Both lattices are from r²SCAN+rVV10 in VASP, and the electrode is strained to fit the film. This is the pair's smallest fit, whose faces needn't be those that would grow. The learned potential PET-MAD, with D3's dispersion, relaxed 32 placings and chose the endings and how the two lie. r²SCAN+rVV10 in our DFT code then relaxed the stack to 0.01 eV/Å, within any symmetry that it nearly had, and with the electrode's last 3 Å held where that potential left it. The DFT runs have no spin. It wasn't searched for unstable modes, and nothing tests whether the two would react.", "film": {"bulk_lattice_lengths_A": [3.322, 5.916, 4.934], "atoms": 128, "thickness_between_outer_atoms_A": 21.5, "plane_at_the_interface_before_relaxing": "4 N and 2 Al and 2 Sc"}, "electrode": {"bulk_lattice_lengths_A": [3.149, 3.149, 3.149], "atoms": 45, "thickness_between_outer_atoms_A": 8.8, "plane_at_the_interface_before_relaxing": "9 Mo", "strain_in_the_plane": "+4.5% and +1.6%"}, "shortest_distance_across": "2.02 Å, from the electrode's Mo to the film's N"}, "warnings": ["The film is one ordered cell that stands in for an alloy, and its face is named on that cell's axes."], "definitions": "The permittivity is along the film's normal. For a film of thickness t, 1/C per area is t/(ε ε₀) plus this one interface's inverse capacitance, and a capacitor's other interface adds its own. t counts from where the film would begin if all its atoms had the density of its middle, and each Å by which that plane is moved into the film adds 11.29/ε m²/F. A negative value only means that the film acts thinner than t. The added oxide thickness is the same quantity in Å of SiO₂. The electrode's imperfect screening is included. A small part of that, the Fermi level's rise within its bands, was worked out from its levels outside the program. Here t counts from 0.94 Å above the electrode's highest atom. Our DFT code's own output counts t from the input's dielectric_boundary, midway between the two sides, and lacks that small part, so it prints another value.", "with_relaxed_ions": {"method": "r²SCAN+rVV10, on 3×3 k-points with 0.15 eV of Gaussian smearing. A charged sheet over the film draws in 3×10¹² electrons per cm², and the values come from a straight line through the potential's change in the film. The ions relax in its field, at 0 K, with the film free along its normal and in shear but clamped in its plane. Constant forces cancel those that the first relaxation left.", "program": "Our DFT code (PAW, 500 eV)", "known_error": "The permittivity was a median of 4% from measurements at room temperature, on 39 crystals, but four of the five measured above 30 came out 18 to 110% too high. The inverse capacitance failed its check, and in trials on about 40 stacks a thicker film, a tighter relaxation or an electrode's finer k-mesh moved it by up to 0.8 m²/F, but for one that then fell into another structure.", "errors_from_the_lines_bend_and_any_leak_alone": {"permittivity": 0.03, "inverse_capacitance_m2_per_F": 0.03}, "static_permittivity": 10.3, "inverse_interface_capacitance_m2_per_F": -1.1, "added_oxide_thickness_A": -0.4}, "with_frozen_ions": {"method": "r²SCAN+rVV10, on 3×3 k-points with 0.15 eV of Gaussian smearing. A charged sheet over the film draws in 3×10¹² electrons per cm², and the values come from a straight line through the potential's change in the film. The ions are frozen.", "program": "Our DFT code (PAW, 500 eV)", "known_error": "The permittivity was 5% too high on average, against 36 measured crystals. This inverse capacitance wasn't compared with measurements. A k-mesh twice as fine moved it by up to 0.3 m²/F on ten electrodes. VASP repeated it within 0.5 on five of the six stacks that had a value in both codes.", "errors_from_the_lines_bend_and_any_leak_alone": {"permittivity": 0.01, "inverse_capacitance_m2_per_F": 0.06}, "electronic_permittivity": 5.37, "inverse_interface_capacitance_m2_per_F": -1.6, "added_oxide_thickness_A": -0.6}, "bulk_crystal": {"method": "The dielectric response of the film's bulk crystal in r²SCAN+rVV10, along the film's normal, at 0 K and in a fixed cell", "program": "our DFT code", "known_error": "Against measurements, the electronic value was 5% too high on average (41 crystals). The static one was a median of 5% off (43), but up to 60% too high where a mode is soft, and over three times too high in rutile.", "pressure_at_this_lattice_GPa": -0.7, "static_permittivity": 10.3, "electronic_permittivity": 5.37}, "structure": {"about": "As relaxed above. The first 128 atoms are the film's.", "cell_in_the_plane_A": [[4.934, 6.784], [-4.934, 6.784]], "symbols": "N Sc Al N N Al Sc N N Sc Al N N Al Sc N N Sc Al N N Al Sc N N Sc Al N N Al Sc N N Sc Al N N Al Sc N N Sc Al N N Al Sc N N Sc Al N N Al Sc N N Sc Al N N Al Sc N N Sc Al N N Al Sc N N Sc Al N N Al Sc N N Sc Al N N Al Sc N N Sc Al N N Al Sc N N Sc Al N N Al Sc N N Sc Al N N Al Sc N N Sc Al N N Al Sc N N Sc Al N N Al Sc N Mo Mo Mo Mo Mo Mo Mo Mo Mo Mo Mo Mo Mo Mo Mo Mo Mo Mo Mo Mo Mo Mo Mo Mo Mo Mo Mo Mo Mo Mo Mo Mo Mo Mo Mo Mo Mo Mo Mo Mo Mo Mo Mo Mo Mo", "positions_A": "-0.44 9.90 37.76; -2.40 9.84 37.93; 2.67 6.39 37.46; 4.41 6.29 37.81; 1.94 4.79 37.01; 0.05 4.74 36.97; 0.00 8.05 36.94; -2.77 8.06 36.84; -0.32 11.54 35.01; 2.47 4.66 34.99; -2.36 8.03 34.93; -0.49 7.91 34.92; 1.98 6.46 34.12; 0.09 6.37 34.05; 0.00 9.68 34.01; -2.77 9.64 33.96; 4.63 6.38 32.14; 2.48 6.34 32.12; -2.36 9.65 32.06; -0.48 9.55 32.02; -2.95 8.10 31.21; 0.10 1.22 31.15; 0.01 11.32 31.12; 2.17 4.49 31.09; -0.30 8.02 29.25; -2.46 7.97 29.23; 2.57 4.50 29.19; -0.48 11.18 29.14; 1.99 2.96 28.32; 0.11 2.86 28.26; 0.01 12.95 28.23; 2.17 6.13 28.20; -0.30 9.65 26.36; -2.45 9.61 26.34; 2.57 6.14 26.30; -0.48 12.82 26.25; 1.99 4.59 25.43; 0.11 4.49 25.38; 0.01 7.80 25.34; -2.77 7.76 25.31; -0.30 11.30 23.48; 2.48 4.47 23.45; -2.36 7.77 23.41; -0.48 7.67 23.36; 1.99 6.23 22.51; 0.10 6.13 22.49; 0.02 9.44 22.48; -2.77 9.40 22.44; -0.30 12.93 20.60; 2.48 6.10 20.53; -2.37 9.40 20.54; -0.49 9.31 20.52; -2.95 7.89 19.60; 0.10 0.99 19.64; 0.00 11.07 19.60; 2.15 4.20 19.51; -0.24 7.86 17.82; -2.41 7.93 17.57; 2.53 4.24 17.61; -0.51 10.97 17.62; 1.90 2.83 16.41; -0.06 2.60 16.83; 0.09 12.80 16.79; 1.99 5.82 16.79; -0.44 3.12 37.76; 2.53 9.84 37.93; -2.26 6.39 37.46; -0.52 6.29 37.81; -2.99 4.79 37.01; 0.05 11.53 36.97; 0.00 1.27 36.94; 2.16 8.06 36.84; -0.32 4.75 35.01; -2.47 4.66 34.99; 2.58 8.03 34.93; -0.49 1.13 34.92; -2.95 6.46 34.12; 0.09 13.15 34.05; 0.00 2.89 34.02; 2.16 9.64 33.96; -0.30 6.38 32.14; -2.46 6.34 32.12; 2.57 9.65 32.06; -0.48 2.77 32.02; 1.99 8.10 31.21; 0.10 8.01 31.15; 0.01 4.53 31.12; -2.77 4.49 31.09; -0.30 1.23 29.25; 2.48 7.97 29.23; -2.36 4.50 29.19; -0.48 4.40 29.14; 1.99 9.74 28.32; 0.11 9.64 28.26; 0.01 6.17 28.23; -2.77 6.13 28.20; -0.30 2.87 26.36; 2.48 9.61 26.33; -2.36 6.14 26.30; -0.48 6.04 26.25; -2.95 4.59 25.42; 0.11 11.28 25.38; 0.01 1.02 25.34; 2.17 7.76 25.31; -0.30 4.51 23.48; -2.45 4.48 23.44; 2.57 7.77 23.41; -0.48 0.89 23.36; -2.94 6.23 22.51; 0.11 12.92 22.49; 0.01 2.66 22.47; 2.17 9.40 22.43; -0.30 6.13 20.59; -2.47 6.12 20.51; 2.58 9.40 20.52; -0.48 2.55 20.49; 2.01 7.87 19.63; 0.13 7.78 19.67; 0.00 4.30 19.56; -2.79 4.23 19.51; -0.38 1.02 17.81; 2.37 7.75 17.56; -2.39 4.29 17.61; -0.54 4.19 17.58; 1.99 9.61 16.50; 0.11 9.41 16.79; -0.19 6.06 16.75; -2.67 6.02 16.79; 3.01 8.34 6.00; -1.38 3.06 8.04; 2.99 8.33 10.23; -1.37 3.06 12.42; 3.04 8.49 14.56; 1.36 10.60 6.00; -3.03 5.32 8.04; 1.36 10.60 10.23; -3.02 5.31 12.38; 1.30 10.52 14.51; -0.83 4.57 6.00; -0.29 6.08 8.04; -0.83 4.57 10.22; -0.27 6.07 12.42; -0.81 4.53 14.39; -0.28 12.86 6.00; 0.26 0.80 8.04; -0.28 12.86 10.21; 0.28 0.81 12.34; -0.34 12.89 14.23; -2.48 6.83 6.00; -1.93 8.34 8.04; -2.46 6.82 10.24; -1.94 8.34 12.40; -2.51 6.62 14.63; 0.26 7.59 6.00; 0.81 9.09 8.04; 0.25 7.58 10.21; 0.80 9.12 12.41; 0.23 7.62 14.38; 0.81 2.31 6.00; 1.36 3.82 8.04; 0.82 2.32 10.22; 1.38 3.81 12.41; 0.92 2.26 14.51; -1.38 9.85 6.00; -0.83 11.35 8.04; -1.38 9.83 10.23; -0.89 11.33 12.37; -1.45 9.78 14.58; 1.91 5.33 6.00; 2.46 6.83 8.04; 1.90 5.33 10.24; 2.44 6.88 12.37; 2.03 5.54 14.79"}, "run_times": ["structure search with the learned potential PET-MAD and D3 (173 atoms): 263 s on 16 vCPUs (AMD EPYC).", "r²SCAN+rVV10 relaxation of the stack in our DFT code (173 atoms): 378 s on 32 vCPUs (AMD EPYC).", "r²SCAN+rVV10 gating of the stack with frozen ions in our DFT code (173 atoms): 428 s on 32 vCPUs (AMD EPYC).", "r²SCAN+rVV10 gating of the stack with relaxed ions in our DFT code (173 atoms): 1,406 s on 60 vCPUs (Intel Xeon).", "r²SCAN+rVV10 dielectric response of the bulk crystal in our DFT code (8 atoms): 21 s on 16 vCPUs (AMD EPYC)."]}